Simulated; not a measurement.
{"formula": "La2EuB10O19", "space_group": "C2", "property": "relaxed structure and formation energy", "method": {"name": "r²SCAN", "program": "dft", "known_error": "On oxides and halides in our tests, it missed measured formation enthalpies by 0.07 eV per atom and volumes by 1% on average. Its competing phases and elements may have used any of our builds. Put on one zero, their energies agreed within 0.13 meV per atom in nine of ten, but about one magnetic run in fifty ended in another state."}, "notes": ["A learned potential took the relaxation's first steps, and DFT finished it. No distortion of lower symmetry was looked for, except any that an order of spins or orbitals brings, so the crystal may be unstable against one.", "The hull is built from a list of measured and predicted phases of these elements, in the same method. Most of those were relaxed by a learned potential and then loosely by DFT, which in a few left the potential's cell as it was.", "A label such as B1 counts that element's sites, in the structure's order.", "Our list of phases has no other structure of this formula, so none was compared.", "r²SCAN can make the volume of a compound of divalent Eu 5% too small.", "r²SCAN can choose the wrong magnetic order, or give one to a crystal that really has none."], "caution": "Some of these results are doubtful; see the notes after them.", "values": {"formation_energy_eV_per_atom": -2.914, "energy_above_hull_meV_per_atom": 0, "cohesive_energy_eV_per_atom": 6.85, "band_gap_eV": 0.32, "gap_is_direct": true, "least_direct_gap_eV": 0.32, "density_g_per_cm3": 4.14, "volume_Å3_per_atom": 10.56, "magnetic_order": "ferromagnetic", "kind_of_order_is_decided_in_this_method": false, "net_moment_μB_per_formula_unit": 7.0, "dimensions_of_bonding": 3, "is_polar": true, "nearest_neighbours_Å": {"B–O": 1.35, "La–O": 2.32, "Eu–O": 2.42}, "neighbours": {"La": "10 O at 2.32 to 2.89 Å [1 more O at 3.38 Å]", "Eu": "8 O at 2.42 to 2.73 Å", "B1 and B5": "3 O at 1.35 to 1.40 Å", "B2, B3 and B4": "4 O at 1.45 to 1.51 Å", "O1, O3 and O8": "2 B at 1.38 to 1.51 Å (121 to 141° apart) and 2 La at 2.71 to 2.89 Å", "O2": "2 B at 1.46 and 1.47 Å (119° apart), 1 Eu at 2.44 Å and 1 La at 2.70 Å", "O4, O5 and O10": "2 B at 1.36 to 1.50 Å (115 to 122° apart) and 1 La at 2.55 to 2.62 Å", "O6 and O7": "2 B at 1.38 to 1.47 Å (122 to 124° apart) and 1 Eu at 2.42 to 2.56 Å", "O9": "1 B at 1.35 Å, 1 La at 2.32 Å and 1 Eu at 2.73 Å"}, "shortest_distances_of_other_pairs_Å": {"Eu–B": 2.95, "La–B": 3.11, "La–Eu": 3.97}, "lowest_mixture_of_other_formulas": [{"formula": "La4B14O27", "space_group": "C2/c", "share_of_atoms": 0.562, "formation_energy_eV_per_atom": -2.945, "structure_is_from": "the Materials Project"}, {"formula": "EuB4O7", "space_group": "Pmn2_1", "share_of_atoms": 0.375, "formation_energy_eV_per_atom": -2.792, "structure_is_from": "the Materials Project"}, {"formula": "LaBO3", "space_group": "Pnma", "share_of_atoms": 0.062, "formation_energy_eV_per_atom": -3.343, "structure_is_from": "the Materials Project"}], "energy_above_that_mixture_meV_per_atom": -1}, "structure": {"cell": {"a": 11.157, "b": 6.578, "c": 9.213, "beta": 91.41}, "sites": [["La", "4c", 0.1641, 0, 0.6452], ["Eu", "2a", 0, 0.1831, 0], ["B", "4c", 0.0386, 0.6758, 0.3433], ["B", "4c", 0.0654, 0.3059, 0.3755], ["B", "4c", 0.1161, 0.4427, 0.7636], ["B", "4c", 0.1724, 0.9837, 0.2953], ["B", "4c", 0.2338, 0.977, 0.0342], ["O", "2b", 0, 0.2314, 0.5], ["O", "4c", 0.0189, 0.2927, 0.7484], ["O", "4c", 0.0721, 0.8743, 0.3699], ["O", "4c", 0.0731, 0.6471, 0.7141], ["O", "4c", 0.1103, 0.5198, 0.388], ["O", "4c", 0.1461, -0.0122, 0.1399], ["O", "4c", 0.1487, 0.4543, 0.9186], ["O", "4c", 0.1753, 0.1867, 0.3615], ["O", "4c", 0.198, -0.0029, 0.8944], ["O", "4c", 0.2164, 0.3759, 0.6759]], "relaxed_in": "r²SCAN", "before_relaxation": {"source": "a guess, made by putting other elements into another crystal's structure, and relaxing or resizing it with learned potentials", "space_group": "C2", "cell": {"a": 11.122, "b": 6.587, "c": 9.2, "beta": 91.76}, "sites": [["La", "4c", 0.1636, 0, 0.6425], ["Eu", "2a", 0, 0.1923, 0], ["B", "4c", 0.0374, 0.6768, 0.3411], ["B", "4c", 0.0664, 0.3075, 0.3762], ["B", "4c", 0.1171, 0.4404, 0.7641], ["B", "4c", 0.1718, 0.9863, 0.2956], ["B", "4c", 0.2324, 0.9818, 0.0327], ["O", "2b", 0, 0.2351, 0.5], ["O", "4c", 0.0184, 0.291, 0.7495], ["O", "4c", 0.0691, 0.8769, 0.3656], ["O", "4c", 0.0759, 0.6447, 0.7141], ["O", "4c", 0.111, 0.522, 0.3849], ["O", "4c", 0.1459, 0.002, 0.1395], ["O", "4c", 0.1498, 0.4509, 0.921], ["O", "4c", 0.1767, 0.1866, 0.3661], ["O", "4c", 0.1934, 0.0024, 0.8939], ["O", "4c", 0.2182, 0.3719, 0.6783]]}}, "notes_on_the_results": {"notes": ["The lowest orders that were compared lie within 1 meV per magnetic atom of each other, so in this method the crystal would order only below about 10 K, if at all, unless other pairs of spins couple more strongly.", "Through its 10 O, La shares a face with 1 La, edges with 1 Eu and 6 B, and corners with 2 La and 7 B. Through its 8 O, Eu shares edges with 2 La and 4 B, and corners with 6 B. Through its 3 to 4 O, each B shares edges with 0 to 3 La and 0 to 1 Eu, and corners with 0 to 3 La, 0 to 1 Eu and 2 to 4 B (B–O–B 115 to 141°).", "The formation energy is relative to double hcp La, distorted bcc Eu (antiferromagnetic in r²SCAN), α-rhombohedral B and O₂ molecules.", "The relaxed crystal is itself among the listed phases, one built by analogy with a form of CaLa₂B₁₀O₁₉.", "The magnetic order is undecided, since the lowest states are too close to rank with confidence.", "The band gap is direct, at the zone-boundary point k = (1, 0, 0). Both edges of the gap belong to the majority spin. The valence bands are as high at the zone-boundary point k = (0.5, 0.5, −0.5), to within 0.01 eV. r²SCAN puts europium's filled 4f states too high, so the real gap may be much wider than r²SCAN's. Here k is in the reciprocal axes of the conventional cell."]}, "run_times": {"relaxation_and_ground_state": ["The learned potential PET-OMat, first guess at the structure, which DFT may not use (32 atoms): 17 s on 4 vCPUs (Intel Xeon).", "r²SCAN single point, 14 runs (spin-polarised): from 14 s (32 atoms, 60 k-points, light settings) to 90 s (64 atoms, 60 k-points) on 16 vCPUs, summing to 8.9 min.", "r²SCAN relaxation (32 atoms, 64 k-points, spin-polarised, 6 steps): 62 s on 16 vCPUs (Intel Xeon).", "r²SCAN single point with band energies, 2 runs (32 atoms, 120 k-points, spin-polarised): 83 s (bands at 49 k-points) and 2.4 min (bands at 126 k-points) on 16 vCPUs (Intel Xeon).", "Together these used 3.7 vCPU-hours."]}}